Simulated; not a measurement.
{"formula": "Sr6MgW4O18", "space_group": "P1", "property": "relaxed structure and formation energy", "method": {"name": "r²SCAN+U (U = 3 eV on W)", "program": "dft", "known_error": "On oxides and halides with a U in our tests, it missed measured formation enthalpies by 0.03 eV per atom and volumes by 1% on average. Its competing phases and elements may have used any of our builds. Put on one zero, their energies agreed within 0.13 meV per atom in nine of ten, but about one magnetic run in fifty ended in another state."}, "notes": ["DFT took every step of the relaxation. No distortion of lower symmetry was looked for, except any that an order of spins or orbitals brings, so the crystal may be unstable against one.", "The values with spin–orbit coupling rest on a further run, with no atom moved. All the others leave it out.", "The hull is built from a list of measured and predicted phases of these elements, in the same method. Most of those were relaxed by a learned potential and then loosely by DFT, which in a few left the potential's cell as it was.", "The energies of the metals with a U, and of O₂, F₂ and Cl₂, each have a shift that is fitted to measured formation enthalpies.", "A label such as Sr1 counts that element's sites, in the structure's order.", "The formation energy is relative to fcc Sr (ferromagnetic in r²SCAN, unlike the real metal; the moments lower that metal by about 8 meV per Sr atom), hcp Mg, W's fitted energy and O₂'s fitted energy.", "The formation energy isn't corrected for spin–orbit coupling.", "In our tests on oxides, the gap in r²SCAN with a U missed measured ones by 0.5 eV on average, and was about as often too wide as too narrow.", "With spin–orbit coupling a gap in r²SCAN+U is usually too narrow, so it needn't be nearer the real one than the gap without."], "caution": "Some of these results are doubtful; see the notes after them.", "structure": {"cell": {"a": 6.977, "b": 6.936, "c": 8.884, "alpha": 78.72, "beta": 80.02, "gamma": 86.72}, "sites": [["Sr", "1a", 0, 0, 0], ["Sr", "1a", 0.0637, 0.8997, 0.4338], ["Sr", "1a", 0.2715, 0.4899, 0.2417], ["Sr", "1a", 0.4422, 0.1686, 0.6821], ["Sr", "1a", 0.5749, 0.6673, 0.5469], ["Sr", "1a", 0.6758, 0.4129, 0.9401], ["Mg", "1a", 0.7871, 0.553, 0.2281], ["W", "1a", 0.1397, 0.6142, 0.8136], ["W", "1a", 0.5127, 0.9273, 0.1339], ["W", "1a", 0.6306, 0.1252, 0.3152], ["W", "1a", 0.9932, 0.4019, 0.5971], ["O", "1a", 0.0196, 0.6027, 0.0147], ["O", "1a", 0.0611, 0.3166, 0.808], ["O", "1a", 0.1238, 0.2088, 0.5154], ["O", "1a", 0.2197, 0.5712, 0.5735], ["O", "1a", 0.2153, 0.8664, 0.7653], ["O", "1a", 0.2429, 0.8728, 0.1545], ["O", "1a", 0.3804, 0.4973, 0.823], ["O", "1a", 0.6301, 1.0399, 0.9394], ["O", "1a", 0.438, 0.2163, 0.1594], ["O", "1a", 0.4232, 0.922, 0.3783], ["O", "1a", 0.5486, 0.3649, 0.3948], ["O", "1a", 0.5684, 0.6496, 0.1118], ["O", "1a", 0.7607, 0.8628, 0.2313], ["O", "1a", 0.7035, 0.0063, 0.5095], ["O", "1a", 0.7418, 0.3422, 0.6678], ["O", "1a", 0.8421, 0.2534, 0.1813], ["O", "1a", 0.9363, 0.557, 0.4088], ["O", "1a", 0.9056, 0.6513, 0.7209]], "relaxed_in": "r²SCAN+U (U = 3 eV on W)", "before_relaxation": {"source": "a calculated one from the Materials Project", "space_group": "P1", "cell": {"a": 7.252, "b": 7.495, "c": 8.896, "alpha": 77.88, "beta": 79.97, "gamma": 81.27}, "sites": [["Sr", "1a", 0, 0, 0], ["Sr", "1a", 0.0539, 0.9362, 0.4712], ["Sr", "1a", 0.2043, 0.5008, 0.2748], ["Sr", "1a", 0.3992, 0.25, 0.7015], ["Sr", "1a", 0.5251, 0.7683, 0.6413], ["Sr", "1a", 0.6268, 0.4335, 0.989], ["Mg", "1a", 0.6588, 0.5157, 0.3179], ["W", "1a", 0.0899, 0.6095, 0.8276], ["W", "1a", 0.4265, 0.9274, 0.1447], ["W", "1a", 0.5968, 0.1279, 0.3297], ["W", "1a", 0.9164, 0.4188, 0.6332], ["O", "1a", 0.0135, 0.6205, 0.0316], ["O", "1a", 0.053, 0.3352, 0.8288], ["O", "1a", 0.055, 0.2561, 0.5184], ["O", "1a", 0.1278, 0.5805, 0.5844], ["O", "1a", 0.1281, 0.8553, 0.7521], ["O", "1a", 0.1603, 0.8674, 0.2142], ["O", "1a", 0.3498, 0.5247, 0.8288], ["O", "1a", 0.4018, 0.9906, 0.9339], ["O", "1a", 0.4056, 0.2128, 0.1699], ["O", "1a", 0.4145, 0.918, 0.3936], ["O", "1a", 0.4684, 0.3462, 0.4247], ["O", "1a", 0.5004, 0.6552, 0.1646], ["O", "1a", 0.6963, 0.9649, 0.1641], ["O", "1a", 0.7, 0.0166, 0.513], ["O", "1a", 0.7208, 0.2925, 0.7479], ["O", "1a", 0.7793, 0.3015, 0.2178], ["O", "1a", 0.7822, 0.5727, 0.4798], ["O", "1a", 0.8236, 0.6316, 0.7739]]}}, "values": {"formation_energy_eV_per_atom": -2.775, "energy_above_hull_meV_per_atom": 126, "band_gap_eV": 1.6, "gap_is_direct": false, "least_direct_gap_eV": 1.64, "density_g_per_cm3": 6.29, "volume_Å3_per_atom": 14.31, "magnetic_order": "none", "band_gap_with_spin_orbit_eV": 1.49, "least_direct_gap_with_spin_orbit_eV": 1.53, "dimensions_of_bonding": 3, "is_polar": true, "nearest_neighbours_Å": {"W–O": 1.78, "Mg–O": 2.0, "Sr–O": 2.34}, "neighbours": {"Sr1": "7 O at 2.39 to 2.73 Å", "Sr2 and Sr3": "8 O at 2.34 to 3.06 Å [more O from 3.26 Å]", "Sr4": "8 O at 2.44 to 2.91 Å [1 more O at 3.18 Å]", "Sr5": "10 O at 2.41 to 3.31 Å and 1 Mg at 3.18 Å [1 more O at 3.90 Å]", "Sr6": "9 O at 2.45 to 3.03 Å", "Mg": "6 O at 2.00 to 2.30 Å", "W1": "6 O (4 at 1.80 to 1.94 and 2 at 2.18 Å) [WO₆ octahedron, uneven bonds, angles 73 to 106°]", "W2 and W3": "6 O at 1.82 to 2.19 Å and 1 W at 2.57 Å", "W4": "6 O (5 at 1.78 to 1.98 and 1 at 2.23 Å) [WO₆ octahedron, uneven bonds, angles 71 to 111°]", "O1, O11 and O17": "1 W at 1.83 to 1.95 Å, 1 Mg at 2.06 to 2.30 Å and 3 Sr at 2.57 to 3.03 Å", "O2": "2 W at 1.98 and 2.18 Å (91° apart) and 3 Sr (1 at 2.51, 1 at 2.84 and 1 at 2.91 Å)", "O3": "1 W at 1.78 Å and 3 Sr (1 at 2.47, 1 at 2.85 and 1 at 2.88 Å)", "O4": "2 W at 1.98 and 2.18 Å (91° apart) and 3 Sr (1 at 2.56, 1 at 2.64 and 1 at 3.06 Å)", "O5": "1 W at 1.80 Å and 4 Sr (2 at 2.61 to 2.64 and 2 at 3.26 to 3.31 Å)", "O6, O7, O8, O14 and O15": "1 W at 1.80 to 1.91 Å and 3 Sr at 2.39 to 2.80 Å", "O9 and O10": "2 W at 2.01 to 2.15 Å (W–O–W 76°) and 2 Sr at 2.34 to 2.55 Å", "O12 and O16": "1 W at 1.87 to 1.98 Å, 1 Mg at 2.00 to 2.20 Å and 2 Sr at 2.41 to 2.68 Å", "O13": "2 W at 2.05 and 2.19 Å, 1 Mg at 2.15 Å and 3 Sr (1 at 2.48, 1 at 2.97 and 1 at 3.05 Å)", "O18": "2 W at 1.94 and 2.23 Å (91° apart) and 3 Sr (1 at 2.66, 1 at 2.87 and 1 at 2.98 Å)"}, "shortest_distances_of_other_pairs_Å": {"Mg–W": 3.13, "Sr–Mg": 3.14, "Sr–W": 3.36, "Sr–Sr": 3.55}, "lowest_mixture_of_other_formulas": [{"formula": "Sr7W4O19", "space_group": "C2/m", "share_of_atoms": 0.46, "formation_energy_eV_per_atom": -2.918, "structure_is_from": "the Materials Project"}, {"formula": "Sr2MgWO6", "space_group": "I4/m", "share_of_atoms": 0.345, "formation_energy_eV_per_atom": -3.013, "structure_is_from": "the Materials Project"}, {"formula": "SrWO4", "space_group": "I4_1/a", "share_of_atoms": 0.184, "formation_energy_eV_per_atom": -2.828, "structure_is_from": "the Materials Project"}, {"formula": "W", "share_of_atoms": 0.011}], "energy_above_that_mixture_meV_per_atom": 126, "lower_form_from_a_second_start": {"space_group": "P1", "cell": {"a": 6.997, "b": 6.964, "c": 8.944, "alpha": 79.49, "beta": 79.47, "gamma": 86.32}, "sites": [["Sr", "1a", 0, 0, 0], ["Sr", "1a", 0.0284, 0.8951, 0.4969], ["Sr", "1a", 0.1835, 0.4632, 0.2397], ["Sr", "1a", 0.3437, 0.2066, 0.6914], ["Sr", "1a", 0.5148, 0.6952, 0.5886], ["Sr", "1a", 0.642, 0.4271, 0.9531], ["Mg", "1a", 0.7548, 0.6276, 0.2235], ["W", "1a", 0.0892, 0.6043, 0.8268], ["W", "1a", 0.417, 0.9152, 0.1519], ["W", "1a", 0.6003, 0.1524, 0.3315], ["W", "1a", 0.9159, 0.4191, 0.6087], ["O", "1a", -0.0472, 0.6421, 0.0347], ["O", "1a", -0.0161, 0.3153, 0.8261], ["O", "1a", 0.0652, 0.2467, 0.5028], ["O", "1a", 0.1801, 0.5587, 0.6029], ["O", "1a", 0.1597, 0.873, 0.7572], ["O", "1a", 0.1615, 0.856, 0.2186], ["O", "1a", 0.3076, 0.4819, 0.888], ["O", "1a", 0.3989, 1.0065, 0.9545], ["O", "1a", 0.4346, 0.2035, 0.1626], ["O", "1a", 0.3974, 0.938, 0.3832], ["O", "1a", 0.47, 0.35, 0.4101], ["O", "1a", 0.4991, 0.6546, 0.1455], ["O", "1a", 0.6935, 0.931, 0.1838], ["O", "1a", 0.6829, 0.019, 0.5028], ["O", "1a", 0.654, 0.3625, 0.6847], ["O", "1a", 0.8082, 0.284, 0.2107], ["O", "1a", 0.8483, 0.5918, 0.42], ["O", "1a", 0.8424, 0.658, 0.7307]]}}, "notes_on_the_results": {"notes": ["The crystal's relaxation moved far from the starting structure.", "Through its 7 to 10 O, each Sr shares faces with 1 to 3 Sr, 0 to 1 Mg and 0 to 3 W, edges with 1 to 4 Sr, 0 to 2 Mg and 1 to 3 W, and corners with 3 to 4 Sr, 0 to 1 Mg and 2 to 3 W. Through its 6 O, Mg shares faces with 2 Sr, edges with 4 Sr and 2 W, and corners with 2 Sr and 3 W. Through its 6 O, each W shares faces with 0 to 4 Sr and 1 W, edges with 1 to 5 Sr and 0 to 1 Mg, and corners with 2 to 6 Sr and 0 to 1 Mg.", "Started from a learned potential's guess instead, DFT relaxes the crystal into another form, with space group P1 and 14.52 Å³ per atom, which is 7 meV per atom lower. That form is ferromagnetic, with moments of up to 0.37 μB within atomic spheres.", "Neighbours in that form: Sr1 has 7 O at 2.46 to 3.06 Å. Sr2 has 8 O at 2.49 to 2.78 Å. Sr3 and Sr5 have 9 O at 2.48 to 3.18 Å [more O from 3.43 Å]. Sr4 has 9 O at 2.48 to 3.02 Å [1 more O at 3.56 Å]. Sr6 has 8 O at 2.50 to 2.98 Å [1 more O at 3.48 Å]. Mg has 5 O (4 at 1.95 to 2.11 and 1 at 2.42 Å) [distorted MgO₅ trigonal bipyramid; 1 more O at 2.93 Å]. W1 and W4 have 6 O at 1.82 to 2.19 Å [WO₆ octahedron, uneven bonds, angles 73 to 118°]. W2 and W3 have 6 O at 1.78 to 2.20 Å. O1 and O17 have 1 Mg at 1.95 to 1.97 Å, 1 W at 1.98 to 2.00 Å and 3 Sr at 2.49 to 2.98 Å. O2, O4 and O18 have 2 W at 2.05 to 2.19 Å (89 to 91° apart) and 3 Sr at 2.46 to 2.79 Å. O3, O6 and O15 have 1 W at 1.82 to 1.88 Å and 3 Sr at 2.46 to 2.77 Å. O5 has 1 W at 1.93 Å and 4 Sr (3 at 2.54 to 2.65 and 1 at 2.98 Å). O7 has 1 W at 1.82 Å and 4 Sr at 2.50 to 3.09 Å. O8 has 1 W at 1.79 Å and 2 Sr at 2.59 and 2.75 Å. O9 and O10 have 2 W at 2.04 to 2.08 Å (92 to 94° apart) and 2 Sr at 2.48 to 2.61 Å. O11 and O14 have 1 W at 1.78 to 1.81 Å and 3 Sr (2 at 2.51 to 2.73 and 1 at 3.02 to 3.18 Å). O12 has 1 W at 1.88 Å, 1 Mg at 2.02 Å and 2 Sr at 2.58 Å. O13 has 2 W at 2.02 and 2.20 Å, 1 Mg at 2.11 Å and 1 Sr at 2.47 Å. O16 has 1 W at 1.83 Å, 1 Mg at 2.42 Å and 3 Sr (1 at 2.77, 1 at 3.05 and 1 at 3.06 Å). The shortest W–W distance is 2.99 Å, Mg–W 3.08 Å, Sr–Mg 3.16 Å, Sr–W 3.31 Å and Sr–Sr 3.47 Å.", "The other values and the later notes are of the crystal, and not of that form.", "Another structure of this formula, one from the Materials Project in space group P1 too but with its atoms arranged differently, lies 15 meV per atom below the crystal. That structure has a formation energy of −2.790 eV per atom and 14.5 Å³ per atom, and is listed with 29 atoms in its primitive cell. On its own mesh of k-points, that structure's gap is 1.9 eV in r²SCAN+U (a full calculation may find another magnetic order, and a gap that differs by about 1 eV).", "The lowest calculated mixture of competing phases rests on the fitted energy of W, with which that metal's compounds are usually off by 0.1 eV for each of its atoms, and seldom by over 0.3. Alloys and other metal-rich compounds of W are left out in r²SCAN+U, and one of them might lower the mixture.", "No lower state came from starting with parallel or opposed spins.", "Occupations of the d shells' natural orbitals, out of 1 for each spin, with U = 3 eV on W: W1, 0.39 × 2, 0.36 × 2, 0.34 in both spins; W2, 0.62, 0.37, 0.36, 0.32, 0.29 in both spins; W3, 0.61, 0.37, 0.36, 0.32, 0.29 in both spins; W4, 0.40, 0.39, 0.37, 0.35, 0.31 in both spins.", "The band gap is indirect, from the zone-boundary point k = (0.5, 0, 0.5) to the zone-boundary point k = (0, 0.5, 0). The least direct gap lies at a point near k = (0, 0.33, 0.17). Here k is in the reciprocal axes of the conventional cell.", "A U works against bonds between atoms of Mo or W, and favours moments in their place. In our tests on real crystals that kept such bonds, the U raised the energies above the hull of four oxides of the type A₂Mo₃O₈ by 90 to 125 meV per atom, but those of two other oxides by under 40. There are such bonds in this crystal, whose energy above the hull may therefore be much too high, unless the competing phases have them too."]}, "run_times": {"relaxation_and_ground_state": ["The learned potential PET-MAD, first guess at the structure, which DFT may not use (29 atoms): 30 s on 4 vCPUs (AMD EPYC).", "r²SCAN+U single point, 70 runs: from 13 s (29 atoms, 18 k-points, spin-polarised, light settings) to 4.3 min (58 atoms, 45 k-points, spin-polarised, light settings) on 16 vCPUs, summing to 99 min.", "r²SCAN+U single point (29 atoms, 18 k-points): 41 s on 4 vCPUs (Intel Xeon).", "r²SCAN+U search for the lowest filling of the orbitals, 3 runs (29 atoms, 8 k-points, spin-polarised, light settings): 60 s to 11 min each on 4 vCPUs (Intel Xeon), summing to 21 min.", "r²SCAN+U relaxation, 7 runs (29 atoms): from 48 s (30 k-points, spin-polarised, 2 steps) to 2.0 min (48 k-points, spin-polarised, 11 steps) on 16 vCPUs, summing to 11 min.", "r²SCAN+U single point with band energies, 2 runs (29 atoms, 120 k-points): 41 s (bands at 60 k-points) and 2.3 min (bands at 106 k-points) on 16 vCPUs.", "r²SCAN+U+SOC single point with band energies, 2 runs (29 atoms, 18 k-points): 40 s (with a search for the band edges over many further k-points) and 90 s (bands at 13 k-points) on 16 vCPUs.", "Together these used 32 vCPU-hours."]}}